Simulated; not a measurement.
{"formula": "RbLi7Si2O8", "space_group": "C2/m", "property": "refractive index and optical absorption", "method": {"name": "r²SCAN by independent particles, moved to HSE06's gap, without excitons, local fields, phonons or spin–orbit coupling", "program": "dft", "known_error": "In our tests on 54 crystals with direct gaps over 1.2 eV, it missed the refractive index measured below the gap by 3% on average, while Abbe numbers were about a quarter too high, and absorption near the edge was often only half the measured."}, "notes": ["The onsets share the error of HSE06's gap. In our tests on 19 crystals other than halides to which it gave over 6 eV, HSE06 missed the measured gap, mostly an edge of absorption, by 0.65 eV on average, and was usually too narrow.", "The remaining notes are on the crystal's structure and ground state.", "The gap in r²SCAN is typically 20 to 30% too narrow, by our tests."], "values": {"refractive_index_at_long_wavelengths": 1.59, "electronic_permittivity": 2.52, "refractive_index_at_589_nm": 1.6, "birefringence_at_long_wavelengths": 0.009, "birefringence_at_589_nm": 0.01, "abbe_number": 67, "onset_of_direct_absorption_at_1_per_μm_eV": 7.33, "onset_above_band_gap_eV": 0.62, "onset_of_direct_absorption_at_10_per_μm_eV": 7.87, "direct_absorption_at_589_nm_per_μm": 0, "efficiency_of_an_ideal_solar_cell_0.5_μm_thick_by_direct_absorption_percent": 0.0}, "structure": {"cell": {"a": 15.568, "b": 6.341, "c": 7.73, "beta": 90.54}, "sites": [["Rb", "4i", 0.2446, 0, 0.4689], ["Li", "2a", 0, 0, 0], ["Li", "2b", 0, 0.5, 0], ["Li", "4i", 0.0672, 0, 0.2897], ["Li", "4i", 0.3569, 0, 0.1343], ["Li", "8j", 0.0687, 0.2542, 0.633], ["Li", "8j", 0.1843, 0.2572, 0.1322], ["Si", "4i", 0.1468, 0, 0.861], ["Si", "4i", 0.4296, 0, 0.7066], ["O", "4i", 0.0522, 0, 0.7641], ["O", "4i", 0.1279, 0, 0.0697], ["O", "4i", 0.384, 0, 0.8975], ["O", "4i", 0.467, 0, 0.2506], ["O", "8j", 0.0984, 0.2831, 0.3944], ["O", "8j", 0.1965, 0.2172, 0.8063]], "relaxed_in": "r²SCAN", "starting_structure": "a calculated one from the Materials Project"}, "ground_state": {"method": "r²SCAN", "program": "dft", "energy_above_hull_meV_per_atom": 0, "magnetic_order": "none"}, "notes_on_the_results": {"notes": ["Every transition is moved up by 1.05 eV, which makes the least direct gap 6.76 eV, as in HSE06. The band gap in HSE06 is 6.71 eV, and without phonons nothing is absorbed between the two.", "The transition across r²SCAN's least direct gap, at Γ, is forbidden or nearly so: its Kane energy 2|p|²/m is under 0.01 eV. The first transition at that point whose mean Kane energy is 1 eV or more lies 0.58 eV higher.", "Direct absorption that is under 1 per μm, but can still matter in a thick piece, begins at the least direct gap of 6.76 eV.", "Some polarisation reaches 1 per μm at 7.30 eV, and at 7.42 eV all of them do, a spread of 0.12 eV. The first polarisation lies at 20° from c and the last along b, 90° apart.", "Up to 14 eV, the mean ε₂, smoothed, has peaks of 2.8 at 9.7 eV and 2.6 at 11.7 eV."]}, "run_times": {"this_property": ["HSE06 single point with band energies (36 atoms, 18 k-points, bands at 5 k-points): 32 s on 16 vCPUs (AMD EPYC).", "r²SCAN single point with independent-particle optics, 2 runs (36 atoms, 50 k-points): 13 s (1 k-point for the optics, 65 empty bands) and 4.1 min (96 empty bands) on 16 vCPUs (AMD EPYC).", "Together these used 78 vCPU-minutes."]}}